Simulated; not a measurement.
{"formula": "La2Co2Al2C", "space_group": "C2/m", "property": "magnetic ground state among collinear orders", "method": {"name": "r²SCAN", "program": "dft", "known_error": "On metals of V to Ni other than oxides and halides in our tests, it told rightly whether a magnet has a net moment or is an antiferromagnet in 82 of 96, made strong magnets' net moments 14% too large on average, and gave moments to 13 of 22 that have no magnetic order. Its competing phases and elements may have used any of our builds. Put on one zero, their energies agreed within 0.13 meV per atom in nine of ten, but about one magnetic run in fifty ended in another state."}, "notes": ["The moments are spins alone, and a site's is that within a sphere whose radius is about 0.4 of its atom's shortest bond.", "r²SCAN puts the magnetic metals Cr, Fe and Co too low in energy beside many of their compounds, so one that has been made can seem unstable, most of all where that element is among its competing phases.", "Plain r²SCAN's moments in the antiferromagnetic metals that we tested were about right where the measured ones are large, but 1 to 2 μB too high where those are about 2 μB or less. Plain r²SCAN also gives moments, small or large, to many metals that have no magnetic order."], "caution": "Some of these results are doubtful; see the notes after them.", "structure": {"cell": {"a": 11.394, "b": 4.186, "c": 7.342, "beta": 130.44}, "sites": [["La", "4i", 0.4456, 0, 0.7071], ["Co", "4i", 0.1854, 0, 0.0881], ["Al", "4i", 0.1797, 0, 0.7554], ["C", "2a", 0, 0, 0]], "relaxed_in": "r²SCAN", "starting_structure": "a calculated one from the Alexandria database"}, "values": {"magnetic_order": "antiferromagnetic", "kind_of_order_is_decided_in_this_method": true, "net_moment_μB_per_formula_unit": 0.0, "site_moments_μB": {"Co": [0.75, -0.75]}, "list_of_orders": [{"order": "the ground state's order (spins opposed in half of the Co–Co pairs at 3.21 Å, all at 3.51 Å, 1/3 at 5.68 Å and 2/3 at 6.70 Å)", "energy_meV_per_magnetic_atom": -10.3}, {"order": "spins opposed in half of the Co–Co pairs at 3.21 Å, all at 3.51 Å, 2/3 at 5.68 Å and 1/3 at 6.70 Å", "energy_meV_per_magnetic_atom": -9.8}, {"order": "spins opposed in half of the Co–Co pairs at 3.21 Å, all at 3.51 Å, 2/3 at 5.68 Å and 2/3 at 6.70 Å", "energy_meV_per_magnetic_atom": -6.9}, {"order": "parallel spins (0.2 μB on Co)", "energy_meV_per_magnetic_atom": 0}, {"order": "spins opposed in all of the Co–Co pairs at 3.21 Å, all at 3.51 Å, none at 5.68 Å and 2/3 at 6.70 Å (0.2 μB on Co)", "energy_meV_per_magnetic_atom": 2.4}]}, "ground_state": {"method": "r²SCAN", "program": "dft", "energy_above_hull_meV_per_atom": 55}, "notes_on_the_results": {"notes": ["By their coarse meshes of k-points, the list's energies can be several meV off.", "Spins are opposed in half of the Co–Co pairs at 3.27 Å and in all at 3.53 Å. The spins form (110) layers 1.4 to 2.4 Å apart, two up and two down.", "This is the lowest state found from 15 collinear starts. The list's distances and energies, per Co, are from rougher runs with fewer k-points, on the structure relaxed from parallel spins. With the two compared states relaxed and with the full k-points, this state lies 18.5 meV per Co below parallel spins. The list leaves out further states, from +0.7 up.", "In its magnetic order, a distortion strains the crystal by up to 0.8% and shifts atoms by up to 0.03 Å, which is averaged out in the structure that is given."]}}